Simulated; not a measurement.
{"formula": "Sr7H12Cl2", "space_group": "P-6", "property": "refractive index and optical absorption", "method": {"name": "r²SCAN by independent particles, moved to HSE06's gap, without excitons, local fields, phonons or spin–orbit coupling", "program": "dft", "known_error": "In our tests on 54 crystals with direct gaps over 1.2 eV, it missed the refractive index measured below the gap by 3% on average, while Abbe numbers were about a quarter too high, and absorption near the edge was often only half the measured."}, "notes": ["The onsets rest on HSE06's gap, which is too narrow in such halides, and leave out excitons, which lower a real edge and so take back part of that error. In our tests on five, that gap lay from 1.5 eV under the measured edge of absorption to 0.3 above it.", "Coordinates of k are in the reciprocal axes of the conventional cell.", "The remaining notes are on the crystal's structure and ground state.", "The gap in r²SCAN is typically 20 to 30% too narrow, by our tests."], "values": {"refractive_index_at_long_wavelengths": 1.86, "electronic_permittivity": 3.47, "refractive_index_at_589_nm": 1.91, "refractive_index_at_589_nm_by_polarisation": {"across c": 1.92, "along c": 1.9}, "birefringence_at_long_wavelengths": 0.019, "birefringence_at_589_nm": 0.025, "abbe_number": 25, "onset_of_direct_absorption_at_1_per_μm_eV": 5.02, "onset_above_band_gap_eV": 0.06, "onset_of_direct_absorption_at_10_per_μm_eV": 5.25, "direct_absorption_at_589_nm_per_μm": 0, "efficiency_of_an_ideal_solar_cell_0.5_μm_thick_by_direct_absorption_percent": 0.0}, "structure": {"cell": {"a": 9.962, "c": 3.933}, "sites": [["Sr", "1a", 0, 0, 0], ["Sr", "3j", 0.4123, 0.1077, 0], ["Sr", "3k", 0.1172, 0.7174, 0.5], ["H", "3j", 0.1188, 0.2766, 0], ["H", "3j", 0.4248, 0.3652, 0], ["H", "3k", 0.0489, 0.4396, 0.5], ["H", "3k", 0.2161, 0.113, 0.5], ["Cl", "1c", "1/3", "2/3", 0], ["Cl", "1f", "2/3", "1/3", 0.5]], "relaxed_in": "r²SCAN", "starting_structure": "a calculated one from the Materials Project"}, "ground_state": {"method": "r²SCAN", "program": "dft", "energy_above_hull_meV_per_atom": 0, "magnetic_order": "none"}, "notes_on_the_results": {"notes": ["Every transition is moved up by 0.58 eV, which makes the least direct gap 5.02 eV, as in HSE06. The band gap in HSE06 is 4.96 eV, and without phonons nothing is absorbed between the two.", "The transition across r²SCAN's least direct gap, at a point near k = (0.07, 0.13, 0), is weak: its Kane energy 2|p|²/m is 0.76 eV, as a mean over polarisations (1.1 across c and 0.00 along c). That is summed over the 2 transitions within about 0.03 eV of the lowest. The first transition at that point whose mean Kane energy is 1 eV or more lies 0.32 eV higher.", "Some polarisation reaches 1 per μm at 5.02 eV, and at 5.42 eV all of them do, a spread of 0.40 eV. By axis, it is first reached at 5.02 eV across c and 5.42 eV along c.", "Up to 12 eV, the mean ε₂, smoothed, has peaks of 5.9 at 6.3 eV and 3.6 at 8.8 eV."]}, "run_times": {"this_property": ["HSE06 single point with band energies (21 atoms, 20 k-points, bands at 6 k-points): 17 s on 16 vCPUs (AMD EPYC).", "r²SCAN single point with independent-particle optics, 2 runs (21 atoms, 63 k-points): 26 s (1 k-point for the optics, 74 empty bands) and 11 min (105 empty bands) on 4 vCPUs (AMD EPYC).", "Together these used 49 vCPU-minutes."]}}